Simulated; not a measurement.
{"series": "Water molecules in amorphous InGaZnO₄ (cooled at 3 K/ps)", "what_changes": "the site", "about": "These values are gathered from the members' own records, and the series may have further members that aren't given here. A pair of members is compared in the methods that have both. The methods disagree on it if two put it in opposite orders, each by more than any stated margin, and it's otherwise too close to tell if one is within that margin. Signs are counted likewise. A percentage is null where the mean size is within the margin. Agreement between methods doesn't show that they're right.", "quantities": [{"quantity": "the formation energy at charge 0, as two hydroxyls, in eV", "methods_and_checks": ["Plane-wave PAW DFT in our DFT code, in periodic amorphous cells of about 72 metal atoms that a learned potential quenched and r²SCAN relaxed. r²SCAN found the structures, and the hybrids are single points there. DD-PBE0 has 1/ε∞ of exact exchange, and HISS is a double range-separated hybrid. Each site is an O that was chosen beside its cell's widest void. \"HSE06, relaxed\" is no single point, but has each structure converged again in HSE06. At each charge DFT relaxed starting structures about the site. Where a first round of those gave a form of the wanted sort, with an even number of electrons, a learned potential proposed more. The lowest form of that sort was taken, which needn't be the lowest in the cell. Where hops were searched, it then settled, step by step, into any lower minimum that it reaches with its charge kept, either over less than 0.2 eV or, if that minimum is no hop away, by a way no higher than its lowest hop. The film wasn't annealed about it. Only the neutral molecule was searched, whole or split into two hydroxyls. For those, each H in turn was also tried on every O within 6 Å of the chosen one, so they needn't be neighbours. The first starts lay within about 3.5 Å of the chosen O, and were followed wherever they relaxed to. No dispersion correction was added, which would lower a molecule's energy in the film. Its turning and rattling are treated as harmonic vibrations, which is crude in a wide void. A formation energy counts from the free molecule at rest. A site that has no such form, as one that traps nothing, has no value. At 30 sites of ten such defects in three compositions, r²SCAN's search was repeated with up to twice the starts and other random shakes. Of their 55 forms, 51 kept their energy within 0.05 eV. The other four differed by 0.3 to 0.5 eV (20 to 35% of r²SCAN's mean gap), two each way, so a search can miss a lower form. In cells four times as large, relaxed again in r²SCAN at the lower cutoff and with no new search, 55 formation energies moved by 0.13 eV, and 39 levels by 0.12 (root mean squares; both about 9% of that gap). Those of charged added O, of two holes and of two trapped electrons moved by up to 0.5. At the same structures, 16 r²SCAN levels differed in VASP by 0.04 eV, and 47 formation energies by 0.08 (root mean squares; 3 and 6% of that gap). No energy or level of this defect in an amorphous film was compared with a measurement, so those and their trends with composition are unchecked. In crystals, the enthalpies of making Zn(OH)₂, GaOOH and In(OH)₃ from their metals' oxides and water vapour were compared with measured ones, at 298 K and with r²SCAN's harmonic modes. HSE06's were 20% off (0.14 eV for each H₂O; a root mean square), within our bar of 0.2 eV, DD-PBE0's 19%, HISS's 18% and r²SCAN's 6%. HSE06's changes between metals were off by 97% of the measured changes (0.2 eV), which misses our bar of 50%, mostly as it binds GaOOH's water too weakly. The other hybrids' were about as far off, and r²SCAN's by 25%."], "members": [{"member": "cell 1, site 96", "r²SCAN": -1.25, "HSE06": -0.94, "DD-PBE0": -1.0, "HISS": -1.21, "HSE06, relaxed": -0.95}, {"member": "cell 2, site 127", "r²SCAN": -1.31, "HSE06": -0.85, "DD-PBE0": -0.85, "HISS": -0.74, "HSE06, relaxed": -0.85}, {"member": "cell 3, site 87", "r²SCAN": -1.15, "HSE06": -0.8, "DD-PBE0": -0.85, "HISS": -1.01, "HSE06, relaxed": -0.8}, {"member": "cell 4, site 124", "r²SCAN": -0.23, "HSE06": 0.16, "DD-PBE0": 0.14, "HISS": 0.09}, {"member": "cell 5, site 153", "r²SCAN": -1.04, "HSE06": -0.72, "DD-PBE0": -0.78, "HISS": -0.99, "HSE06, relaxed": -0.71}, {"member": "cell 6, site 103", "r²SCAN": -1.42, "HSE06": -1.28, "DD-PBE0": -1.38, "HISS": -1.72, "HSE06, relaxed": -1.29}, {"member": "cell 7, site 129", "note": "Its defect led to a lower form of the cell.", "r²SCAN": -1.46, "HSE06": -1.14, "DD-PBE0": -1.17, "HISS": -1.23, "HSE06, relaxed": -1.14}, {"member": "cell 8, site 78", "r²SCAN": -0.64, "HSE06": -0.38, "DD-PBE0": -0.45, "HISS": -0.66, "HSE06, relaxed": -0.39}], "agreement": {"margin": 0.05, "all methods": {"on_each_member's_sign": {"agree": 7, "disagree": 1}, "on_each_pair's_order": {"agree": 22, "disagree": 3, "too_close_to_tell": 3}}, "HSE06 against r²SCAN": {"on_each_member's_sign": {"agree": 7, "disagree": 1}, "on_each_pair's_order": {"agree": 25, "disagree": 1, "too_close_to_tell": 2}, "mean_difference": 0.319, "mean_absolute_difference_as_percent_of_the_mean_size": 30.0, "mean_absolute_difference_in_changes_between_members_as_percent_of_their_mean_size": 22.4}, "DD-PBE0 against r²SCAN": {"on_each_member's_sign": {"agree": 7, "disagree": 1}, "on_each_pair's_order": {"agree": 25, "disagree": 1, "too_close_to_tell": 2}, "mean_difference": 0.27, "mean_absolute_difference_as_percent_of_the_mean_size": 25.4, "mean_absolute_difference_in_changes_between_members_as_percent_of_their_mean_size": 30.0}, "HISS against r²SCAN": {"on_each_member's_sign": {"agree": 7, "disagree": 1}, "on_each_pair's_order": {"agree": 22, "disagree": 3, "too_close_to_tell": 3}, "mean_difference": 0.129, "mean_absolute_difference_as_percent_of_the_mean_size": 19.6, "mean_absolute_difference_in_changes_between_members_as_percent_of_their_mean_size": 63.0}, "HSE06, relaxed against r²SCAN": {"on_each_member's_sign": {"agree": 7, "disagree": 0}, "on_each_pair's_order": {"agree": 18, "disagree": 1, "too_close_to_tell": 2}, "mean_difference": 0.306, "mean_absolute_difference_as_percent_of_the_mean_size": 25.9, "mean_absolute_difference_in_changes_between_members_as_percent_of_their_mean_size": 36.1}}}, {"quantity": "the formation energy at charge 0, as a whole molecule, in eV", "methods_and_checks": ["Plane-wave PAW DFT in our DFT code, in periodic amorphous cells of about 72 metal atoms that a learned potential quenched and r²SCAN relaxed. r²SCAN found the structures, and the hybrids are single points there. DD-PBE0 has 1/ε∞ of exact exchange, and HISS is a double range-separated hybrid. Each site is an O that was chosen beside its cell's widest void. \"HSE06, relaxed\" is no single point, but has each structure converged again in HSE06. At each charge DFT relaxed starting structures about the site. Where a first round of those gave a form of the wanted sort, with an even number of electrons, a learned potential proposed more. The lowest form of that sort was taken, which needn't be the lowest in the cell. Where hops were searched, it then settled, step by step, into any lower minimum that it reaches with its charge kept, either over less than 0.2 eV or, if that minimum is no hop away, by a way no higher than its lowest hop. The film wasn't annealed about it. Only the neutral molecule was searched, whole or split into two hydroxyls. For those, each H in turn was also tried on every O within 6 Å of the chosen one, so they needn't be neighbours. The first starts lay within about 3.5 Å of the chosen O, and were followed wherever they relaxed to. No dispersion correction was added, which would lower a molecule's energy in the film. Its turning and rattling are treated as harmonic vibrations, which is crude in a wide void. A formation energy counts from the free molecule at rest. A site that has no such form, as one that traps nothing, has no value. At 30 sites of ten such defects in three compositions, r²SCAN's search was repeated with up to twice the starts and other random shakes. Of their 55 forms, 51 kept their energy within 0.05 eV. The other four differed by 0.3 to 0.5 eV (20 to 35% of r²SCAN's mean gap), two each way, so a search can miss a lower form. In cells four times as large, relaxed again in r²SCAN at the lower cutoff and with no new search, 55 formation energies moved by 0.13 eV, and 39 levels by 0.12 (root mean squares; both about 9% of that gap). Those of charged added O, of two holes and of two trapped electrons moved by up to 0.5. At the same structures, 16 r²SCAN levels differed in VASP by 0.04 eV, and 47 formation energies by 0.08 (root mean squares; 3 and 6% of that gap). No energy or level of this defect in an amorphous film was compared with a measurement, so those and their trends with composition are unchecked. In crystals, the enthalpies of making Zn(OH)₂, GaOOH and In(OH)₃ from their metals' oxides and water vapour were compared with measured ones, at 298 K and with r²SCAN's harmonic modes. HSE06's were 20% off (0.14 eV for each H₂O; a root mean square), within our bar of 0.2 eV, DD-PBE0's 19%, HISS's 18% and r²SCAN's 6%. HSE06's changes between metals were off by 97% of the measured changes (0.2 eV), which misses our bar of 50%, mostly as it binds GaOOH's water too weakly. The other hybrids' were about as far off, and r²SCAN's by 25%."], "members": [{"member": "cell 1, site 96", "r²SCAN": -0.75, "HSE06": -0.44, "DD-PBE0": -0.47, "HISS": -0.58}, {"member": "cell 2, site 127", "r²SCAN": -0.79, "HSE06": -0.42, "DD-PBE0": -0.44, "HISS": -0.45, "HSE06, relaxed": -0.42}, {"member": "cell 3, site 87", "r²SCAN": -0.78, "HSE06": -0.48, "DD-PBE0": -0.5, "HISS": -0.57, "HSE06, relaxed": -0.48}, {"member": "cell 4, site 124", "r²SCAN": -0.45, "HSE06": -0.12, "DD-PBE0": -0.14, "HISS": -0.18, "HSE06, relaxed": -0.12}, {"member": "cell 5, site 153", "r²SCAN": -0.47, "HSE06": -0.15, "DD-PBE0": -0.19, "HISS": -0.32, "HSE06, relaxed": -0.15}, {"member": "cell 6, site 103", "r²SCAN": -0.75, "HSE06": -0.42, "DD-PBE0": -0.45, "HISS": -0.55, "HSE06, relaxed": -0.42}, {"member": "cell 7, site 129", "note": "Its defect led to a lower form of the cell.", "r²SCAN": -0.24, "HSE06": 0.05, "DD-PBE0": 0.02, "HISS": -0.04, "HSE06, relaxed": 0.05}, {"member": "cell 8, site 78", "r²SCAN": -0.5, "HSE06": -0.22, "DD-PBE0": -0.26, "HISS": -0.37, "HSE06, relaxed": -0.2}], "agreement": {"margin": 0.05, "all methods": {"on_each_member's_sign": {"agree": 7, "disagree": 0, "too_close_to_tell": 1}, "on_each_pair's_order": {"agree": 19, "disagree": 0, "too_close_to_tell": 9}}, "HSE06 against r²SCAN": {"on_each_member's_sign": {"agree": 7, "disagree": 0, "too_close_to_tell": 1}, "on_each_pair's_order": {"agree": 19, "disagree": 0, "too_close_to_tell": 9}, "mean_difference": 0.316, "mean_absolute_difference_as_percent_of_the_mean_size": 53.5, "mean_absolute_difference_in_changes_between_members_as_percent_of_their_mean_size": 14.1}, "DD-PBE0 against r²SCAN": {"on_each_member's_sign": {"agree": 7, "disagree": 0, "too_close_to_tell": 1}, "on_each_pair's_order": {"agree": 19, "disagree": 0, "too_close_to_tell": 9}, "mean_difference": 0.287, "mean_absolute_difference_as_percent_of_the_mean_size": 48.6, "mean_absolute_difference_in_changes_between_members_as_percent_of_their_mean_size": 16.4}, "HISS against r²SCAN": {"on_each_member's_sign": {"agree": 7, "disagree": 0, "too_close_to_tell": 1}, "on_each_pair's_order": {"agree": 19, "disagree": 0, "too_close_to_tell": 9}, "mean_difference": 0.209, "mean_absolute_difference_as_percent_of_the_mean_size": 35.3, "mean_absolute_difference_in_changes_between_members_as_percent_of_their_mean_size": 33.2}, "HSE06, relaxed against r²SCAN": {"on_each_member's_sign": {"agree": 6, "disagree": 0, "too_close_to_tell": 1}, "on_each_pair's_order": {"agree": 15, "disagree": 0, "too_close_to_tell": 6}, "mean_difference": 0.32, "mean_absolute_difference_as_percent_of_the_mean_size": 56.3, "mean_absolute_difference_in_changes_between_members_as_percent_of_their_mean_size": 12.7}}}, {"quantity": "the energy of the lowest two hydroxyls over the lowest whole molecule's, in eV", "methods_and_checks": ["Plane-wave PAW DFT in our DFT code, in periodic amorphous cells of about 72 metal atoms that a learned potential quenched and r²SCAN relaxed. r²SCAN found the structures, and the hybrids are single points there. DD-PBE0 has 1/ε∞ of exact exchange, and HISS is a double range-separated hybrid. Each site is an O that was chosen beside its cell's widest void. \"HSE06, relaxed\" is no single point, but has each structure converged again in HSE06. At each charge DFT relaxed starting structures about the site. Where a first round of those gave a form of the wanted sort, with an even number of electrons, a learned potential proposed more. The lowest form of that sort was taken, which needn't be the lowest in the cell. Where hops were searched, it then settled, step by step, into any lower minimum that it reaches with its charge kept, either over less than 0.2 eV or, if that minimum is no hop away, by a way no higher than its lowest hop. The film wasn't annealed about it. Only the neutral molecule was searched, whole or split into two hydroxyls. For those, each H in turn was also tried on every O within 6 Å of the chosen one, so they needn't be neighbours. The first starts lay within about 3.5 Å of the chosen O, and were followed wherever they relaxed to. No dispersion correction was added, which would lower a molecule's energy in the film. Its turning and rattling are treated as harmonic vibrations, which is crude in a wide void. A formation energy counts from the free molecule at rest. A site that has no such form, as one that traps nothing, has no value. At 30 sites of ten such defects in three compositions, r²SCAN's search was repeated with up to twice the starts and other random shakes. Of their 55 forms, 51 kept their energy within 0.05 eV. The other four differed by 0.3 to 0.5 eV (20 to 35% of r²SCAN's mean gap), two each way, so a search can miss a lower form. In cells four times as large, relaxed again in r²SCAN at the lower cutoff and with no new search, 55 formation energies moved by 0.13 eV, and 39 levels by 0.12 (root mean squares; both about 9% of that gap). Those of charged added O, of two holes and of two trapped electrons moved by up to 0.5. At the same structures, 16 r²SCAN levels differed in VASP by 0.04 eV, and 47 formation energies by 0.08 (root mean squares; 3 and 6% of that gap). No energy or level of this defect in an amorphous film was compared with a measurement, so those and their trends with composition are unchecked. In crystals, the enthalpies of making Zn(OH)₂, GaOOH and In(OH)₃ from their metals' oxides and water vapour were compared with measured ones, at 298 K and with r²SCAN's harmonic modes. HSE06's were 20% off (0.14 eV for each H₂O; a root mean square), within our bar of 0.2 eV, DD-PBE0's 19%, HISS's 18% and r²SCAN's 6%. HSE06's changes between metals were off by 97% of the measured changes (0.2 eV), which misses our bar of 50%, mostly as it binds GaOOH's water too weakly. The other hybrids' were about as far off, and r²SCAN's by 25%."], "members": [{"member": "cell 1, site 96", "r²SCAN": -0.49, "HSE06": -0.5, "DD-PBE0": -0.52, "HISS": -0.63}, {"member": "cell 2, site 127", "r²SCAN": -0.51, "HSE06": -0.43, "DD-PBE0": -0.41, "HISS": -0.28, "HSE06, relaxed": -0.43}, {"member": "cell 3, site 87", "r²SCAN": -0.37, "HSE06": -0.32, "DD-PBE0": -0.35, "HISS": -0.44, "HSE06, relaxed": -0.32}, {"member": "cell 4, site 124", "r²SCAN": 0.23, "HSE06": 0.28, "DD-PBE0": 0.28, "HISS": 0.27}, {"member": "cell 5, site 153", "r²SCAN": -0.56, "HSE06": -0.56, "DD-PBE0": -0.59, "HISS": -0.67, "HSE06, relaxed": -0.56}, {"member": "cell 6, site 103", "r²SCAN": -0.67, "HSE06": -0.86, "DD-PBE0": -0.92, "HISS": -1.17, "HSE06, relaxed": -0.87}, {"member": "cell 7, site 129", "note": "Its defect led to a lower form of the cell.", "r²SCAN": -1.22, "HSE06": -1.19, "DD-PBE0": -1.19, "HISS": -1.19, "HSE06, relaxed": -1.18}, {"member": "cell 8, site 78", "r²SCAN": -0.14, "HSE06": -0.16, "DD-PBE0": -0.19, "HISS": -0.29, "HSE06, relaxed": -0.19}], "agreement": {"margin": 0.05, "all methods": {"on_each_member's_sign": {"agree": 8, "disagree": 0}, "on_each_pair's_order": {"agree": 22, "disagree": 1, "too_close_to_tell": 5}}, "HSE06 against r²SCAN": {"on_each_member's_sign": {"agree": 8, "disagree": 0}, "on_each_pair's_order": {"agree": 26, "disagree": 0, "too_close_to_tell": 2}, "mean_difference": -0.00125, "mean_absolute_difference_as_percent_of_the_mean_size": 10.3, "mean_absolute_difference_in_changes_between_members_as_percent_of_their_mean_size": 18.3}, "DD-PBE0 against r²SCAN": {"on_each_member's_sign": {"agree": 8, "disagree": 0}, "on_each_pair's_order": {"agree": 26, "disagree": 0, "too_close_to_tell": 2}, "mean_difference": -0.02, "mean_absolute_difference_as_percent_of_the_mean_size": 13.4, "mean_absolute_difference_in_changes_between_members_as_percent_of_their_mean_size": 23.7}, "HISS against r²SCAN": {"on_each_member's_sign": {"agree": 8, "disagree": 0}, "on_each_pair's_order": {"agree": 22, "disagree": 1, "too_close_to_tell": 5}, "mean_difference": -0.0837, "mean_absolute_difference_as_percent_of_the_mean_size": 30.3, "mean_absolute_difference_in_changes_between_members_as_percent_of_their_mean_size": 49.4}, "HSE06, relaxed against r²SCAN": {"on_each_member's_sign": {"agree": 6, "disagree": 0}, "on_each_pair's_order": {"agree": 14, "disagree": 0, "too_close_to_tell": 1}, "mean_difference": -0.0133, "mean_absolute_difference_as_percent_of_the_mean_size": 12.1, "mean_absolute_difference_in_changes_between_members_as_percent_of_their_mean_size": 27.4}}}]}